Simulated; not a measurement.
{"conductor": "Rh (fcc)", "boundary": "Σ61 (954)[-111] symmetric tilt boundary", "disorientation_deg": 52.7, "series": ["The resistance of grain boundaries in Rh (fcc): symmetric tilt about [-111]", "The resistance of the Σ61 (954)[-111] symmetric tilt boundary in cubic conductors"], "method": "Landauer transmission at zero bias between two semi-infinite perfect crystals, from plane-wave PAW DFT in our DFT code, in r²SCAN, PBEsol and LAK (the meta-GGA of Lebeda, Aschebrock and Kümmel), all on one structure. The junction's potential comes from a slab of 278 atoms, with about 15 Å or more of each crystal, k-points that span 38 Å or more, a Gaussian smearing of 0.1 eV and no search for lower electronic states. Each crystal's potential comes from a bulk run of its own. The plane waves fade out smoothly around 450 eV in r²SCAN, 360 eV in PBEsol and 570 eV in LAK. The conductance per area, G, is averaged over the electrons' energies at 300 K, with the atoms at rest, and is summed over 221 inequivalent k-points in r²SCAN, which the program refined. With G₁ and G₂ the perfect crystals' ballistic conductances, the specific resistance is 1/G − (1/G₁ + 1/G₂)/2, a formula that takes the arriving electrons' directions to be randomised. 1 fΩ m² is 10⁻¹⁵ Ω m². In r²SCAN, PBEsol and LAK we left out the program's second self-consistent run, at 300 K and on refined k-points.", "structure_found_by": "The clean boundary is flat, ordered and at 0 K. 1,798 trials on interatomic potentials, ranked by the learned potential PET-MAD, proposed its forms. r²SCAN relaxed the best in a periodic bicrystal, whose boundaries are about 12 Å apart, and this is the lowest that ended soundly, or the simplest that ties with it. It was then set between two perfect crystals at r²SCAN's lattice, which were held at the offset of that bicrystal's grains, and r²SCAN relaxed the 18 Å between them again, in a slab with about 7 Å or more of each.", "tests": "On 15 ordered grain boundaries in 11 conductors, 25 Å of each crystal in the slab changed the resistance by at most 0.5%. Relaxing a region about 10 Å thicker around each of those boundaries changed its resistance by at most 2%. As a second code, SIESTA with TBtrans repeated 200 of our smaller ordered boundaries in PBEsol, on the same structures and by the same formula. Of those, 95 had a guest, and 183 were drawn at random. It gave no result on 2 more. Our DFT code's whole resistance differed from SIESTA's by a median 1.3%, and by at most 20%.", "lab_check": "This method missed its lab check. As a share of what measured polycrystals show for each boundary crossed, which is itself uncertain by up to twofold, the median resistance of clean coincidence boundaries was about 90% in Al, 20% in Cu and 20% in Ni. Against less certain measurements it was about 50% in Au and 80% in Mo. Aluminium's coherent twin resisted 9 times as much as in its one measurement, in each of two programs. Earlier studies by this method missed too, as real boundaries in bulk metals resisted more than the calculated ones.", "doubts": ["Some of these results are doubtful; see the notes after them."], "results": {"r²SCAN": {"specific_resistance_fOhm_m2": 0.398, "conductance_per_fOhm_m2": 1.203, "perfect_crystal's_ballistic_conductance_per_fOhm_m2": 2.31, "percent_of_channels_reflected": 47.9, "program's_estimate_of_the_k_sum's_error_in_the_conductance_percent": 1.0}, "PBEsol": {"specific_resistance_fOhm_m2": 0.408, "conductance_per_fOhm_m2": 1.186, "perfect_crystal's_ballistic_conductance_per_fOhm_m2": 2.3, "percent_of_channels_reflected": 48.4, "program's_estimate_of_the_k_sum's_error_in_the_conductance_percent": 1.0}, "LAK": {"specific_resistance_fOhm_m2": 0.385, "conductance_per_fOhm_m2": 1.227, "perfect_crystal's_ballistic_conductance_per_fOhm_m2": 2.33, "percent_of_channels_reflected": 47.3, "program's_estimate_of_the_k_sum's_error_in_the_conductance_percent": 1.0}}, "range_across_methods_as_percent_of_their_mean": 5.7, "resistivity_that_one_such_boundary_across_a_line_every_10_nm_would_add_uOhm_cm": {"r²SCAN": 3.98, "PBEsol": 4.08, "LAK": 3.85}, "copper_calculated_likewise": {"boundary": "Σ61 (954)[-111] symmetric tilt boundary", "specific_resistance_fOhm_m2": {"r²SCAN": 0.133, "PBEsol": 0.133, "LAK": 0.139}, "this_boundary's_over_that": {"r²SCAN": 3.0, "PBEsol": 3.1, "LAK": 2.8}}, "the_boundary": {"about": "In r²SCAN, for the clean boundary in the periodic bicrystal. A bond joins atoms within 3.24 Å. An atom is disturbed if its neighbours lie, as a root mean square, over a tenth of the shortest bond from their places in either grain.", "lattice_constants_A": [3.801, 3.801, 3.801], "energy_J_m2": 1.348, "excess_volume_A3_per_A2": 0.26, "repeat's_area_A2": 79.8, "the_boundary's_plane_is": "a glide plane", "disturbed_atoms_per_nm2": 35.1, "net_bonds_missing_per_nm2": 22.6, "shortest_distances_A": {"bicrystal": {"Rh–Rh": 2.49}, "bulk": {"Rh–Rh": 2.69}}}, "its_electrons": {"method": "r²SCAN", "percent_reflected_at_0.15_eV_below_the_Fermi_level_at_it_and_0.15_eV_above": [49, 48, 47], "least_and_most_Bader_charge_e": {"between_the_crystals": {"Rh": [-0.02, 0.02]}, "in_the_lower_crystal": {"Rh": 0.0}}}, "structure": {"repeat_in_the_plane_A": [[6.5829, 0.0, 0.0], [-2.1943, 12.1184, 0.0]], "lower_crystal": {"fills_the_heights_below_A": 3.053, "vectors_A": [[6.5829, 0.0, 0.0], [-2.1943, 12.1184, 0.0], [0.0, -2.6819, 0.172]], "atoms_A": [["Rh", 4.937, 0.0, 6.064]]}, "atoms_between_A": [["Rh", -1.652, 9.25, 3.139], ["Rh", 4.93, 6.556, 3.325], ["Rh", 4.934, 3.871, 3.493], ["Rh", 4.941, 1.196, 3.658], ["Rh", 2.741, 10.642, 3.824], ["Rh", 2.733, 7.95, 3.997], ["Rh", 2.735, 5.257, 4.17], ["Rh", 2.744, 2.576, 4.342], ["Rh", 0.551, 12.028, 4.512], ["Rh", 0.54, 9.352, 4.669], ["Rh", 0.536, 6.651, 4.852], ["Rh", 0.544, 3.958, 5.037], ["Rh", 0.553, 1.286, 5.216], ["Rh", -1.645, 10.746, 5.397], ["Rh", 4.926, 8.063, 5.546], ["Rh", 4.923, 5.361, 5.723], ["Rh", 4.94, 2.677, 5.916], ["Rh", 4.939, 0.016, 6.077], ["Rh", 2.733, 9.461, 6.214], ["Rh", 2.726, 6.749, 6.38], ["Rh", 2.735, 4.048, 6.58], ["Rh", 2.75, 1.388, 6.78], ["Rh", 0.549, 10.849, 6.924], ["Rh", 0.535, 8.165, 7.047], ["Rh", 0.534, 5.443, 7.234], ["Rh", 0.557, 2.755, 7.465], ["Rh", 0.564, 0.113, 7.669], ["Rh", -1.644, 9.56, 7.793], ["Rh", 4.918, 6.858, 7.929], ["Rh", 4.931, 4.14, 8.138], ["Rh", 4.963, 1.495, 8.353], ["Rh", 2.754, 10.954, 8.452], ["Rh", 2.74, 8.262, 8.549], ["Rh", 2.739, 5.518, 8.772], ["Rh", 2.762, 2.852, 9.042], ["Rh", 2.746, 0.207, 9.234], ["Rh", 0.542, 9.664, 9.311], ["Rh", 0.528, 6.969, 9.394], ["Rh", 0.535, 4.223, 9.653], ["Rh", 0.572, 1.595, 10.015], ["Rh", -1.629, 11.044, 10.119], ["Rh", 4.956, 8.353, 10.183], ["Rh", 4.967, 5.646, 10.283], ["Rh", 4.978, 3.0, 10.706], ["Rh", 4.936, 0.298, 10.747], ["Rh", 2.73, 9.753, 10.786], ["Rh", 2.699, 7.075, 10.836], ["Rh", 2.594, 4.17, 11.277], ["Rh", 2.772, 1.648, 11.554], ["Rh", 0.59, 11.092, 11.582], ["Rh", 0.608, 8.414, 11.609], ["Rh", 0.624, 5.791, 11.64], ["Rh", 3.916, 5.791, 12.615], ["Rh", 3.9, 8.414, 12.647], ["Rh", 3.882, 11.092, 12.674], ["Rh", 6.063, 1.648, 12.701], ["Rh", -0.697, 4.17, 12.978], ["Rh", -0.593, 7.075, 13.419], ["Rh", -0.562, 9.753, 13.469], ["Rh", 1.644, 0.298, 13.508], ["Rh", 1.687, 3.0, 13.549], ["Rh", 1.675, 5.646, 13.972], ["Rh", 1.665, 8.353, 14.072], ["Rh", 1.663, 11.044, 14.136], ["Rh", 3.863, 1.595, 14.24], ["Rh", 3.826, 4.223, 14.602], ["Rh", 3.819, 6.969, 14.861], ["Rh", 3.834, 9.664, 14.944], ["Rh", 6.038, 0.207, 15.021], ["Rh", -0.529, 2.852, 15.213], ["Rh", -0.552, 5.518, 15.483], ["Rh", -0.551, 8.262, 15.707], ["Rh", -0.537, 10.954, 15.804], ["Rh", 1.671, 1.495, 15.902], ["Rh", 1.639, 4.14, 16.118], ["Rh", 1.627, 6.858, 16.326], ["Rh", 1.647, 9.56, 16.462], ["Rh", 3.856, 0.113, 16.586], ["Rh", 3.849, 2.755, 16.791], ["Rh", 3.825, 5.443, 17.021], ["Rh", 3.827, 8.165, 17.208], ["Rh", 3.84, 10.849, 17.331], ["Rh", 6.041, 1.388, 17.475], ["Rh", -0.557, 4.048, 17.675], ["Rh", -0.566, 6.749, 17.875], ["Rh", -0.559, 9.461, 18.041], ["Rh", 1.647, 0.016, 18.178], ["Rh", 1.649, 2.677, 18.339], ["Rh", 1.632, 5.361, 18.532], ["Rh", 1.635, 8.063, 18.71], ["Rh", 1.646, 10.746, 18.859], ["Rh", 3.845, 1.286, 19.04], ["Rh", 3.835, 3.958, 19.218], ["Rh", 3.827, 6.651, 19.404], ["Rh", 3.831, 9.352, 19.586], ["Rh", 3.842, 12.028, 19.743], ["Rh", 6.035, 2.576, 19.913], ["Rh", -0.557, 5.257, 20.085], ["Rh", -0.558, 7.95, 20.258], ["Rh", -0.551, 10.642, 20.432], ["Rh", 1.649, 1.196, 20.597], ["Rh", 1.643, 3.871, 20.763], ["Rh", 1.639, 6.556, 20.93], ["Rh", 1.639, 9.25, 21.117]], "upper_crystal": {"fills_the_heights_above_A": 21.202, "vectors_A": [[-6.5829, 0.0, 0.0], [2.1943, -12.1184, 0.0], [0.0, 2.6819, 0.172]], "atoms_A": [["Rh", 1.646, 0.0, 18.191]]}}, "notes_on_the_results": {"doubts": ["In the transmission's longer slab r²SCAN leaves a force of 0.11 eV/Å on a relaxed atom."]}, "run_times": ["r²SCAN relaxation between two leads, in our DFT code (186 atoms): 20 s on one H100.", "r²SCAN transmission in our DFT code (278 atoms): 366 s on one H100.", "PBEsol transmission in our DFT code (278 atoms): 371 s on one H100.", "LAK transmission in our DFT code (278 atoms): 392 s on one H100."]}